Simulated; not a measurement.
{"formula": "C4H16Mo4N2O14", "space_group": "P-1", "property": "Bader charges", "method": {"name": "r²SCAN+U+rVV10 (U = 2.7 eV on Mo), with Bader's analysis of the density", "program": "our DFT code", "known_error": "In our tests on over 100 crystals, our DFT code's and VASP's mean charges of an element differed by 0.01 e in the median, and by about 0.3 e at most, in perchlorates, where our DFT code's match a calculation with all the electrons."}, "notes": ["Sites are numbered by element in the order of the structure's list, and are given only where an element's atoms differ by 0.05 e or more.", "A Bader charge is not an oxidation state: in a salt it's usually smaller, and in an alloy it also counts how the atoms share the space.", "Our own script averages the atoms' charges, and gives any maximum of the density on a bond between two like atoms of a non-metal or metalloid to those atoms.", "The remaining notes are on the crystal's structure and ground state.", "In our tests on oxides, the gap in r²SCAN with a U missed measured ones by 0.5 eV on average, and was about as often too wide as too narrow."], "values": {"mean_charges_e": {"N": -1.12, "H": 0.26, "Mo": 2.84, "C": 0.25, "O": -1.03}, "charges_of_unlike_sites_e": {"N1": -1.16, "N2": -1.07, "H1": 0.51, "H2": 0.12, "H3": 0.06, "H4": 0.1, "H5": 0.09, "H6": 0.11, "H7": 0.52, "H8": 0.51, "H9": 0.09, "H10": 0.09, "H11": 0.5, "H12": 0.09, "H13": 0.09, "H14": 0.61, "H15": 0.1, "H16": 0.63, "Mo1": 2.85, "Mo2": 2.83, "Mo3": 2.87, "Mo4": 2.81, "C1": 0.24, "C2": 0.29, "C3": 0.25, "C4": 0.23, "O1": -0.9, "O2": -0.86, "O3": -1.07, "O4": -0.89, "O5": -1.16, "O6": -1.15, "O7": -0.91, "O8": -0.83, "O9": -1.24, "O10": -0.88, "O11": -1.14, "O12": -1.06, "O13": -1.22, "O14": -1.06}, "mean_basin_volumes_Å3": {"N": 10.6, "H": 4.5, "Mo": 9.1, "C": 8.7, "O": 15.6}}, "structure": {"cell": {"a": 7.683, "b": 10.309, "c": 10.766, "alpha": 79.94, "beta": 70.26, "gamma": 78.54}, "sites": [["N", "2i", 0.0181, 0.0906, 0.3129], ["N", "2i", 0.1979, 0.7602, 0.9001], ["H", "2i", 0.0779, 0.9923, 0.3241], ["H", "2i", 0.0552, 0.1434, 0.9848], ["H", "2i", 0.0596, 0.5961, 0.9232], ["H", "2i", 0.0771, 0.9604, 0.8817], ["H", "2i", 0.072, 0.6393, 0.0735], ["H", "2i", 0.1105, 0.2505, 0.1703], ["H", "2i", 0.0529, 0.139, 0.3756], ["H", "2i", 0.1266, 0.9043, 0.6556], ["H", "2i", 0.2303, 0.0923, 0.1289], ["H", "2i", 0.275, 0.5567, 0.9586], ["H", "2i", 0.2717, 0.7491, 0.8018], ["H", "2i", 0.2527, 0.8196, 0.0585], ["H", "2i", 0.3673, 0.8989, 0.8975], ["H", "2i", 0.3913, 0.9882, 0.6284], ["H", "2i", 0.4494, 0.7294, 0.9469], ["H", "2i", 0.4533, 0.8594, 0.5583], ["Mo", "2i", 0.1333, 0.2484, 0.6308], ["Mo", "2i", 0.2881, 0.5362, 0.6132], ["Mo", "2i", 0.3108, 0.5013, 0.3107], ["Mo", "2i", 0.4964, 0.2274, 0.7318], ["C", "2i", 0.0277, 0.8643, 0.9106], ["C", "2i", 0.0923, 0.1483, 0.1714], ["C", "2i", 0.1475, 0.6282, 0.9693], ["C", "2i", 0.3273, 0.8056, 0.955], ["O", "2i", 0.0376, 0.1534, 0.7766], ["O", "2i", 0.0795, 0.6374, 0.6495], ["O", "2i", 0.0876, 0.6122, 0.3398], ["O", "2i", 0.1184, 0.1687, 0.5092], ["O", "2i", 0.2389, 0.3769, 0.7261], ["O", "2i", 0.2471, 0.4142, 0.4867], ["O", "2i", 0.2854, 0.8636, 0.3221], ["O", "2i", 0.3026, 0.3975, 0.2081], ["O", "2i", 0.3672, 0.8969, 0.6382], ["O", "2i", 0.3824, 0.1414, 0.8775], ["O", "2i", 0.3941, 0.1726, 0.6099], ["O", "2i", 0.4156, 0.5986, 0.697], ["O", "2i", 0.4171, 0.606, 0.4378], ["O", "2i", 0.4469, 0.632, 0.195]], "relaxed_in": "r²SCAN+U+rVV10 (U = 2.7 eV on Mo)", "starting_structure": "a measured one from the Crystallography Open Database"}, "ground_state": {"method": "r²SCAN+U+rVV10", "program": "our DFT code", "energy_above_hull_meV_per_atom": 151, "magnetic_order": "none"}, "notes_on_the_results": {"notes": ["The basins leave out 2% of the cell, where the density is under 0.001 electrons per bohr³."]}, "run_times": {"this_property": ["Our DFT code, r²SCAN+U+rVV10 single point with Bader charges (80 atoms, 60 k-points): 53 s on 16 vCPUs (AMD EPYC)."]}}